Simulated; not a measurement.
{"formula": "BaCuScTeSe2", "space_group": "Cmcm", "property": "band gap", "method": {"name": "HSE06, without phonons or spin–orbit coupling, but for the values that name the coupling", "program": "dft", "known_error": "In our tests on 80 compounds of Cu or Ag, HSE06 missed the measured gap by 0.35 eV on average, and was usually too narrow."}, "notes": ["The change that spin–orbit coupling makes to the gap is from HSE06 made self-consistent with it.", "Coordinates of k are in the reciprocal axes of the conventional cell."], "structure": {"cell": {"a": 4.112, "b": 14.274, "c": 10.663}, "sites": [["Ba", "4c", 0, 0.2315, 0.25], ["Cu", "4c", 0, 0.5319, 0.25], ["Sc", "4a", 0, 0, 0], ["Te", "4c", 0, 0.9221, 0.25], ["Se", "8f", 0, 0.3766, 0.5576]], "relaxed_in": "r²SCAN+rVV10", "starting_structure": "a calculated one from the Open Quantum Materials Database"}, "values": {"band_gap_eV": 1.07, "gap_type": "indirect", "valence_top_at": "Γ", "conduction_bottom_at": "zone-boundary point k = (0, 1, 0)", "least_direct_gap_eV": 1.26, "least_direct_gap_at": "zone-boundary point k = (0, 1, 0)", "band_gap_with_spin_orbit_eV": 0.94, "least_direct_gap_with_spin_orbit_eV": 1.12}, "ground_state": {"method": "r²SCAN+rVV10", "program": "dft", "energy_above_hull_meV_per_atom": 40, "band_gap_eV": 0.58, "band_gap_with_spin_orbit_eV": 0.48, "magnetic_order": "none"}, "run_times": {"this_property": ["HSE06 single point with band energies (12 atoms, 81 k-points, bands at 3 k-points): 64 s on 16 vCPUs (AMD EPYC).", "HSE06 single point (12 atoms, 81 k-points): 3.2 min on 16 vCPUs (AMD EPYC).", "HSE06 single point (12 atoms, 12 k-points): 16 s on 16 vCPUs (AMD EPYC).", "HSE06+SOC single point (12 atoms, 12 k-points): 83 s on 16 vCPUs (AMD EPYC).", "Together these used 95 vCPU-minutes."]}}